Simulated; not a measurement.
{"formula": "ScFeB4", "space_group": "Pbam", "property": "surface energy and work function", "of": {"face": "(0 1 0)", "termination": "B, with B at 0.09 Å and Sc at 0.48 Å beneath it as cut"}, "method": {"name": "r²SCAN on a slab", "program": "dft", "known_error": "In our r²SCAN tests, work functions were 0.2 eV too low on average and up to 0.7 (37 faces of 16 crystals), and five elements' mean surface energies within 21% of measurement; compounds' are untested."}, "notes": ["The slab has no spin, so any moment that Fe would take up at the face is left out.", "The surface stress is rough: in our test on one face of a metal, it went from 0.8 to 1.9 N/m with the mesh and the thickness.", "The cut breaks 43.2 Sc–B (2.53 to 2.60 Å), 10.8 B–B (1.73 Å), 10.8 Sc–Fe (2.90 Å) and 10.8 Sc–Sc (3.63 Å) bonds per nm², for the two new faces together.", "The slab is bare and stoichiometric. A learned potential (PET-OMat) chose its cut and starting positions, from which r²SCAN relaxed it. A reconstruction may have been missed, and no other thickness was tried."], "structure": {"cell": {"a": 5.748, "b": 11.096, "c": 3.22}, "sites": [["Sc", "4g", 0.1286, 0.1499, 0], ["Fe", "4g", 0.1345, 0.4108, 0], ["B", "4h", 0.0226, 0.6932, 0.5], ["B", "4h", 0.1136, 0.5477, 0.5], ["B", "4h", 0.1356, 0.969, 0.5], ["B", "4h", 0.2118, 0.8148, 0.5]], "relaxed_in": "r²SCAN", "starting_structure": "a calculated one from the Materials Project", "slab": {"atoms": 24, "thickness_A": 11.1, "surface_cell": {"a": 3.22, "b": 5.75, "gamma": 90.0}}}, "values": {"surface_energy_J_per_m2": 3.44, "work_function_eV": 4.7, "tensile_surface_stress_averaged_over_directions_N_per_m": 0.5, "outer_atoms_move_out_from_slab_middle_A": {"B": -0.12}}, "ground_state": {"method": "r²SCAN", "program": "dft", "energy_above_hull_meV_per_atom": 0, "magnetic_order": "none"}, "run_times": {"this_property": ["The learned potential PET-OMat, first guess at the structure, which DFT may not use (24 atoms): 11 s on 4 vCPUs (AMD EPYC).", "The learned potential PET-OMat, screening and relaxations of candidate slabs, 4 runs: from 51 s (at most 112 atoms, 1 face) to 3.4 min (at most 112 atoms, 11 faces) on 16 vCPUs, summing to 7.9 min.", "r²SCAN relaxation in a fixed cell, 3 runs (cell with vacuum): from 24 s (24 atoms, 84 k-points, 5 steps) to 1.9 min (120 atoms, 20 k-points, 5 steps) on 16 vCPUs (AMD EPYC), summing to 3.2 min.", "r²SCAN single point, 6 runs: from 19 s (24 atoms, 1,020 k-points) to 2.2 min (120 atoms, 35 k-points, cell with vacuum) on 16 vCPUs (AMD EPYC), summing to 4.8 min.", "Together these used 4.3 vCPU-hours.", "These runs were for 3 cuts of its faces together."]}}